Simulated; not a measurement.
{"formula": "YF3", "space_group": "P6_3/m", "property": "Seebeck coefficient against doping and temperature", "of": {"carriers": "holes"}, "method": {"name": "Boltzmann equation at a constant relaxation time, on r²SCAN's bands with spin–orbit coupling", "program": "The DFT code and BoltzTraP2 26.3.1", "known_error": "In our only tests with gaps over 1 eV in r²SCAN, on three oxides and TiCoSb, whose gaps reach 2.2 eV, it fell short of all 14 measured coefficients, typically by a third."}, "notes": ["BoltzTraP2 interpolated the bands from 57 k-points that symmetry leaves distinct, and misses further points near the edges by about 3 meV.", "Each mass is that of one parabolic band with as many holes and the same conductivity or Seebeck coefficient.", "The values without an axis are for grains of all orientations side by side.", "While one sign of carrier conducts, the coefficient depends on how the relaxation time changes with energy, and not on its length. The second set of values has scattering in proportion to the density of states, which in doped crystals missed measurements by more, nearly always falling short, and sometimes had the wrong sign.", "Doping only moves the Fermi level in the static crystal's bands, which is crude at 10²¹ per cm³. Phonon drag and polarons are left out, and whether the crystal can be so doped or so heated isn't calculated.", "The remaining notes are on the crystal's structure and ground state.", "The gap of a halide in r²SCAN is typically 25 to 35% too narrow, by our tests."], "caution": "Some of these results are doubtful; see the notes after them.", "structure": {"cell": {"a": 5.872, "c": 3.576}, "sites": [["Y", "2c", "1/3", "2/3", 0.25], ["F", "6h", 0.4053, 0.0855, 0.25]], "relaxed_in": "r²SCAN", "starting_structure": "a calculated one from the Open Quantum Materials Database"}, "values": {"net_doping_per_cm3": [1e+18, 1e+19, 1e+20, 1e+21], "seebeck_coefficient_microvolt_per_K": {"300 K": [712, 513, 316, 127], "600 K": [811, 613, 415, 224], "900 K": [884, 686, 488, 294]}, "seebeck_coefficient_with_scattering_by_density_of_states_microvolt_per_K": {"300 K": [662, 464, 267, 76], "600 K": [749, 550, 352, 157], "900 K": [813, 615, 417, 221]}, "seebeck_coefficient_by_axis_microvolt_per_K": {"a": {"300 K": [705, 507, 309, 117], "600 K": [802, 604, 406, 215], "900 K": [874, 675, 477, 284]}, "c": {"300 K": [727, 529, 332, 148], "600 K": [829, 630, 433, 241], "900 K": [902, 704, 506, 312]}}, "conductivity_over_relaxation_time_1e18_per_ohm_m_s": {"300 K": [0.0079, 0.079, 0.78, 6.5], "600 K": [0.0041, 0.041, 0.4, 3.6], "900 K": [0.0026, 0.026, 0.25, 2.4]}, "conductivity_over_relaxation_time_by_axis_1e18_per_ohm_m_s": {"a": {"300 K": [0.0084, 0.084, 0.82, 6.7], "600 K": [0.0041, 0.041, 0.4, 3.5], "900 K": [0.0024, 0.024, 0.24, 2.3]}, "c": {"300 K": [0.0069, 0.069, 0.68, 6.1], "600 K": [0.0041, 0.041, 0.41, 3.7], "900 K": [0.0028, 0.028, 0.28, 2.7]}}, "fermi_level_below_the_valence_band_top_eV": {"300 K": [-0.16, -0.1, -0.04, 0.04], "600 K": [-0.39, -0.27, -0.15, -0.02], "900 K": [-0.65, -0.47, -0.29, -0.11]}, "conductivity_mass_in_electron_masses": {"300 K": [3.6, 3.6, 3.6, 4.3], "600 K": [6.9, 6.9, 7.0, 7.8], "900 K": [11, 11, 11, 12]}, "seebeck_mass_in_electron_masses": {"300 K": [5.4, 5.4, 5.4, 4.8], "600 K": [5.8, 5.9, 5.9, 5.9], "900 K": [6.9, 6.9, 6.9, 7.0]}, "highest_power_factor_over_relaxation_time_1e10_W_per_m_K2_s": {"300 K": 12, "600 K": 18, "900 K": 21}, "doping_at_that_power_factor_per_cm3": {"300 K": 5e+20, "600 K": 1e+21, "900 K": 1e+21}, "seebeck_coefficient_at_that_power_factor_microvolt_per_K": {"300 K": 181, "600 K": 224, "900 K": 294}, "gap_of_these_bands_eV": 8.91}, "ground_state": {"method": "r²SCAN", "program": "dft", "energy_above_hull_meV_per_atom": 18, "magnetic_order": "none"}, "notes_on_the_results": {"notes": ["The bands have a gap of 8.91 eV, against a gap of 8.91 eV without spin–orbit coupling.", "Within 0.3 eV of their top, the valence bands have maxima at M (3 valleys), at a point near k = (0.5, 0, 0.37) (6 valleys, 0.16 eV lower), at K (2 valleys, 0.17 eV lower), at Γ (one valley, 0.17 eV lower) and further off at other points. Here k is in the reciprocal axes of the conventional cell. Valleys with a barrier of under 15 meV between them count as one.", "The highest power factor is sought among the dopings of 10¹⁷ to 10²¹ per cm³ that give the coefficient the carriers' own sign, and leave the Fermi level within 0.5 eV of the gap. At 600 and 900 K it is still rising at one of those limits.", "The remaining notes are on the crystal's structure and ground state.", "The crystal lies 18 meV per atom above another structure of this formula, a measured one (COD 4124705) in space group Pnma."]}, "run_times": {"this_property": ["r²SCAN+SOC single point with band energies, 2 runs (8 atoms, 112 k-points): 7 s (bands at 54 k-points) and 7 s (bands at 43 k-points) on 16 vCPUs (AMD EPYC).", "BoltzTraP2, band interpolation and Boltzmann transport (8 atoms, 15 bands, 57 irreducible k-points): 7 s on 4 vCPUs (AMD EPYC).", "BoltzTraP2, band interpolation and search for valleys (8 atoms, 15 bands, 57 irreducible k-points): 3 s on 4 vCPUs (AMD EPYC).", "Together these used 4.4 vCPU-minutes."]}}